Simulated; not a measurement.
{"property": "migration barrier of a dopant or an impurity", "host": "TiO2", "host_structure": "rutile", "guest": "F", "defect": "interstitial F", "charge": -1, "unpaired_electrons": 0, "choice_of_charge": "A rough first look in r²SCAN tried the charges +1 and −1. This one was taken as the lowest of those over part of the gap. It needn't be the stable one at a given Fermi level.", "definition": "The highest point of the lowest path that was found on which the guest can travel without end in at least one direction, counted from the defect's lowest form (a form is a relaxed local minimum), at a fixed charge and spin. As for diffusion in equilibrium, the path needn't pass through that form, though a guest that starts there has to get out of it first. The guest may take a host atom's site while that atom stays beside it (within 3.3 Å for the lowest form, unless the path has a lower one, and about 4.5 Å on the way, or 0.3 Å more in the larger cell). It leaves out the energy to form the defect, and any trapping at others.", "method": "Plane-wave PAW DFT in our DFT code, on the host's r²SCAN lattice, with the supercell fixed and all atoms free. Forms were relaxed from many starts and joined by climbing-image elastic bands, in r²SCAN at 420 eV, in 72 sites with one mean-value k-point. The search then went on from its low forms and hops in 270 sites with one mean-value k-point. In all it took 103 relaxations and 90 bands in r²SCAN. r²SCAN's barrier is from single points on the deciding structures, at 520 eV with 2×2×2 k-points. HSE06's adds to each of those the change from r²SCAN to HSE06 in the 72-site cell, where both relaxed the forms and the bands. HSE06 had no search of its own. The barrier has no spin polarisation. Single points at 420 eV, with the searches' k-points, then tested the lowest form and the highest saddle against r²SCAN's triplet and, if that lay under 2.5 eV above, against a start with opposite spins. Warnings about magnetism can come from those. A charged cell has a uniform background, and no correction, which would nearly cancel in a barrier. There is no zero-point, thermal, spin–orbit or added dispersion term.", "known_errors": "Against measured barriers of interstitials, r²SCAN missed 13 in covalent semiconductors, mostly silicon, by 0.11 eV on average (at worst 0.75 too low); 5 of H, Li and He in TiO₂, SnO₂ and In₂O₃ by 0.42 eV on average (at worst 1.15 too low); and 10 loosely measured ones, most in nitrides, by 0.43 eV on average (at worst 1.15 too low). HSE06 did about as well. None was of a halogen or in HfO₂, ZrO₂ or Al₂O₃, and a measured barrier can include trapping or be along a harder direction. The search can miss a lower form or path. A second one, with other random starts and twice the effort, moved 3 of 97 barriers by over 0.1 eV. VASP, on the same structures, came within 0.02 eV of 18 r²SCAN barriers of closed-shell defects in hosts with a gap, on average, and 0.11 at worst.", "doubts": ["Some of these results are doubtful; see the notes after them."], "migration_barrier_eV": {"r2SCAN": 0.26, "HSE06": 0.3}, "r2SCAN_barrier_is_for_travel": "along [0 0 1]", "directions": {"about": "These are r²SCAN's as relaxed, and those by extent count from form A. Directions and planes are in the conventional cell, and stand for their equivalents, which together may span more dimensions than one path does. All but the lowest had a lighter search, and so are upper bounds.", "r2SCAN_barriers_by_extent_of_travel_eV": {"along [0 0 1]": 0.26, "in all three dimensions": 0.58}}, "path": {"about": "Structures and energies here are r²SCAN's as relaxed, before the final single points, and energies count from form A. A letter stands for all of a form's copies by symmetry, and a hop may be taken either way. Up to five of the lowest forms are listed, with those on the path. Other atoms than those named may lie well off their sites.", "forms": {"A": {"r2SCAN_energy_eV": 0.0, "is": "F between the sites, with a displaced O atom 2.1 Å from it. Nearest to the guest are 6 O at 2.12 to 2.58 Å, 3 Ti at 2.13 to 2.26 Å and 1 Ti at 2.49 Å."}, "B": {"r2SCAN_energy_eV": 0.01, "is": "F on a site of O, with a displaced O atom 2.6 Å from it. Nearest to the guest are 3 Ti at 2.10 to 2.14 Å."}, "C": {"r2SCAN_energy_eV": 0.05, "is": "F on a site of O, with a displaced O atom 2.5 Å from it. Nearest to the guest are 3 Ti at 2.06 to 2.14 Å and 2 O at 2.46 to 2.54 Å."}, "D": {"r2SCAN_energy_eV": 0.06, "is": "F 0.3 Å from a site of O, with a displaced O atom 2.3 Å from it. Nearest to the guest are 3 Ti at 2.05 to 2.14 Å, 1 O at 2.28 Å and 2 O at 2.49 to 2.53 Å."}, "E": {"r2SCAN_energy_eV": 0.25, "is": "F between the sites. Nearest to the guest are 3 Ti at 2.05 to 2.22 Å, 4 O at 2.16 to 2.29 Å and 1 O at 2.55 Å."}}, "hops": [{"hop": 1, "between": ["A", "A"], "largest_moves": "F by 1.8 Å and O by 1.1 Å", "r2SCAN_energies_along_it_eV": [0.0, 0.08, 0.26, 0.24, 0.07, 0.0], "is_the_highest": true}], "a_sequence_of_hops_that_repeats": [1], "at_the_highest_saddle": "Nearest to the guest are 2 Ti at 1.99 to 2.02 Å and 4 O at 2.14 to 2.34 Å."}, "r2SCAN_as_relaxed_by_sites_in_the_supercell_eV": {"72": 0.26, "270": 0.26, "72, for the larger cell's form and saddle": 0.28}, "structures": {"about": "The cells are the host's r²SCAN ones. The atoms are those within 4.5 Å of the guest, in Å from it, as r²SCAN relaxed them. The saddle needn't lie beside the lowest form.", "space_group": "P4_2/mnm (136)", "conventional_cell_ang": [[4.597, 0.0, 0.0], [0.0, 4.597, 0.0], [0.0, 0.0, 2.953]], "supercell_ang": [[13.791, 0.0, 0.0], [0.0, 13.791, 0.0], [0.0, 0.0, 14.767]], "lowest_form": ["F 0.00 0.00 0.00", "O -1.32 -1.67 0.00", "Ti 0.02 -1.56 1.44", "Ti 0.02 -1.56 -1.45", "Ti 2.17 0.64 0.00", "O 1.64 -0.26 1.60", "O 1.64 -0.26 -1.60", "O 1.06 2.19 0.00", "Ti -2.33 0.87 0.00", "O -1.31 1.66 1.48", "O -1.31 1.66 -1.48", "O 1.09 -2.43 0.00", "O -0.78 -0.67 2.91", "O -0.78 -0.67 -2.91", "Ti 0.10 3.07 -1.49", "Ti 0.10 3.07 1.49", "O -3.09 -0.16 1.46", "O -3.09 -0.16 -1.47", "Ti -2.20 0.75 2.94", "Ti -2.20 0.75 -2.94", "O -1.14 -3.16 1.69", "O -1.14 -3.16 -1.69", "O 1.02 2.13 2.94", "O 1.02 2.13 -2.94", "O 3.81 -0.68 0.00", "Ti 2.46 0.77 -2.95", "Ti 2.47 0.78 2.94", "O 3.29 1.62 -1.46", "O 3.29 1.62 1.45", "O 1.00 -2.47 2.95", "O 1.00 -2.47 -2.95", "O -0.79 3.93 0.00", "Ti -2.02 -3.53 0.00", "O -3.60 2.14 0.00", "O -3.65 -2.51 0.00", "Ti 2.39 -3.80 0.00"], "highest_saddle": ["F 0.00 0.00 0.00", "Ti -1.89 -0.25 -0.58", "Ti 0.14 1.86 0.77", "O -1.64 0.93 1.01", "O 1.45 1.43 -0.79", "O -0.85 -1.93 -0.73", "O 1.74 -1.32 0.82", "Ti 2.40 -0.24 -0.68", "O -1.16 0.61 -2.15", "O 1.07 1.04 2.25", "Ti 0.20 -2.71 0.83", "O 1.56 -1.17 -2.11", "O -0.68 -1.66 2.25", "O -0.69 2.84 -0.67", "Ti 0.32 2.11 -2.18", "Ti -2.13 -0.33 2.36", "O -2.95 -1.21 0.80", "Ti 0.17 -2.64 -2.12", "Ti 2.51 -0.39 2.26", "O 3.41 0.58 0.83", "O -3.50 1.06 -0.71", "O 1.12 -3.51 -0.67", "O -0.64 2.91 2.28", "O -2.97 -1.17 -2.11", "O 1.59 3.42 0.83", "O 1.13 1.12 -3.62", "O -1.21 0.60 3.78", "O -0.70 -1.72 -3.62", "O 3.46 0.53 -2.16", "Ti -2.09 -0.27 -3.56", "Ti 0.20 1.97 3.74", "O 1.61 -1.22 3.77", "O -1.18 -4.05 0.83", "O 3.93 -1.69 -0.68", "O 1.08 -3.52 2.29", "Ti 2.52 -0.30 -3.63", "O 1.57 3.53 -2.21", "O -3.66 1.01 2.40"]}, "notes_on_the_results": {"doubts": ["In r²SCAN a form with the displaced host atom further from the guest, or the host further rearranged, lies up to 0.2 eV below the lowest compact form. It isn't the zero here, so the barrier may be too low by that much, or the defect may break up before it travels."]}, "warnings_in_any_run_including_those_set_aside": {"cutoff_below_recommended": "The cutoff of 420 eV is below the recommended 500 eV.", "changed_orbitals": "An atom's p, d or f electrons moved to other orbitals or atoms between two SCF runs.", "barrier_in_doubt": "The path is highest at an end point, so it has no barrier, to the accuracy of force_tolerance.", "neb_end_point": "The last end point is roughly 0.006 eV above its minimum, with a residual force of 0.067 eV/Å, so the barrier from this end point is underestimated.", "lost_moment": "An atom or the cell lost its initial magnetic moment.", "no_starting_moments": "The calculation may have missed a lower-energy magnetic state."}, "run_times": ["a first look at one charge, with several r²SCAN relaxations side by side, in our DFT code (73 atoms): 174 s on 16 vCPUs (AMD EPYC).", "a stretch of the search, which is many r²SCAN relaxations and elastic bands, in our DFT code, 5 runs (73 to 271 atoms): 173 to 6,925 s each on 16 vCPUs (AMD EPYC).", "r²SCAN single point, in our DFT code, 2 runs (73 atoms): 15 to 16 s each on 16 vCPUs (AMD EPYC).", "r²SCAN single point, at the higher cutoff and on the finer mesh, in our DFT code, 4 runs (271 atoms): 321 to 356 s each on 16 vCPUs (AMD EPYC).", "relaxations in r²SCAN and then in HSE06, in our DFT code, 3 runs (73 atoms): 50 to 73 s each on 16 vCPUs (AMD EPYC).", "elastic bands in r²SCAN and then in HSE06, with their ends' relaxations, in our DFT code (73 atoms): 466 s on 16 vCPUs (AMD EPYC).", "HSE06 single point, in our DFT code (73 atoms): 85 s on 16 vCPUs (Intel Xeon).", "r²SCAN single points that test a closed shell against spin-polarised states, in our DFT code, 3 runs (73 to 271 atoms): 35 to 712 s each on 16 vCPUs (AMD EPYC)."]}